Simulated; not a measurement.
{"formula": "Ti4AgC3", "space_group": "P6_3/mmc", "property": "orbital make-up of the electronic states", "method": {"name": "r²SCAN, with Löwdin's projections of the states", "program": "our DFT code", "known_error": "In our tests on 61 crystals, our DFT code and VASP agreed within 0.05 eV on a centre and 1 point on a share nine times in ten, but another choice of orbitals often changes a share by 10 to 60% of itself, and typically moves a centre by 0.1 eV, or by 0.3 for an early metal's d and 0.7 for a metal's p."}, "notes": ["Our DFT code projects the states on free atoms' orbitals, made orthogonal by Löwdin's method, and our own script averages over energy, so counts and shares are approximate.", "A shell's centre is the mean energy of the middle 80% of its filled states, over all its element's atoms, and its marks are the means around their 10% and 90% points. Its count includes its share of the bonds, so a formally empty shell has one too.", "Energies are from the Fermi level, and states are counted down to −12 eV, or −17 for Ti 3d and C 2p. A shell may have gaps between its marks, so its centre is a mean and needn't be a level. Weight in a distant band can pull a mark far out, and the centre too.", "Densities of states are of both spins, and are converged to about 5%, except beside narrow peaks and in dips. Those at the Fermi level are averaged over about 0.1 eV, so beside a steep edge they take in its tail.", "The rest of the states lies in shells that aren't named, such as most elements' outer s, or in no orbital, as between the atoms. Most metals' empty p shells aren't projected on, so their neighbours' counts and shares take in part of that weight."], "caution": "The crystal's structure or ground state is in some doubt; see the notes after the results.", "values": {"filled_shells": {"Ti 3d": {"electrons_per_atom": 2.8, "centre_eV": -2.8, "lower_mark_eV": null, "upper_mark_eV": -0.4}, "Ag 4d": {"electrons_per_atom": 9.8, "centre_eV": -4.83, "lower_mark_eV": -5.5, "upper_mark_eV": -3.9}, "C 2p": {"electrons_per_atom": 3.4, "centre_eV": -3.36, "lower_mark_eV": -5.0, "upper_mark_eV": -2.0}}, "states_at_the_fermi_level_per_eV_per_atom": 0.44, "mean_states_per_eV_per_atom_in_ranges_from_the_fermi_level": {"−1.5 to 0 eV": 0.33, "−0.3 to 0 eV": 0.47, "0 to 0.3 eV": 0.37, "0 to 1.5 eV": 0.49}, "shares_at_the_fermi_level_percent": {"Ti 3d": 78, "C 2p": 6, "Ag 4d": 2, "the rest": 15}, "states_at_the_fermi_level_per_eV_per_atom_of_its_element": {"Ti 3d": 0.69, "Ag 4d": 0.058, "C 2p": 0.068}}, "structure": {"cell": {"a": 3.07, "c": 23.908}, "sites": [["Ti", "4e", 0, 0, 0.151], ["Ti", "4f", "1/3", "2/3", 0.0502], ["Ag", "2c", "1/3", "2/3", 0.25], ["C", "2a", 0, 0, 0], ["C", "4f", "1/3", "2/3", 0.6069]], "relaxed_in": "r²SCAN", "starting_structure": "a calculated one, made by putting other elements into a structure from the Materials Project or the Crystallography Open Database and relaxing it with the learned potential PET-OMat"}, "ground_state": {"method": "r²SCAN", "program": "our DFT code", "energy_above_hull_meV_per_atom": 47, "magnetic_order": "ferromagnetic", "kind_of_order_is_decided_in_this_method": false}, "notes_on_the_results": {"notes": ["Part of Ti 3d lies far down, among the s bands, which pull its lower mark down to −7.5 eV, so that isn't given as a value.", "Within 1.5 eV of the Fermi level the density of states, per eV and atom and averaged over about 0.1 eV, is highest (0.72) at +1.05 eV. Within 1.5 eV of the Fermi level it is lowest (0.16) at −1.10 eV.", "The remaining notes are on the crystal's structure and ground state.", "The magnetic order is undecided, since the lowest states are too close to rank with confidence. DFT often gives a metal weak moments that the real one lacks, so this one's may not be real."]}, "run_times": {"this_property": ["Our DFT code, r²SCAN single point with density of states (16 atoms, 507 k-points, 1,875-point k-mesh for the density of states, spin-polarised): 50 s on 16 vCPUs (AMD EPYC)."]}}